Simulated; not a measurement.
{"fragment": "H", "formula": "H", "covered_by": "F*, 12 in the cell, or 10.7 a nm²", "face": "Mo(110)", "about": "Part of a network of reactions for the thermal atomic layer deposition of Mo on itself. The slab was cut from the crystal at rev-vdW-DF2's lattice (a = 3.149 Å), and is 6.7 Å thick, with its lowest 50% of atoms held. In rev-vdW-DF2's tests of this slab with Cl, CO and an adatom, a finer k-mesh than the energies' moved an energy of adsorption by up to 0.03 eV (1.5%), a wider cell (where the site was the same) by 0.02 eV (0.8%), and more held layers by 0.02 eV (0.9%), where the percentages are of those energies' mean size. ", "method": "Plane-wave PAW DFT in our DFT code. rev-vdW-DF2 made the structures and vibrations, from starts that learned potentials proposed, and r²SCAN+rVV10, optB88-vdW and RPBE are single points on those structures. optB88-vdW is close kin to rev-vdW-DF2, so their agreement shows little. RPBE has no dispersion, so it binds large fragments too weakly, to the slab and to each other. A star marks what is adsorbed. Energies are electronic, with no zero-point energy unless they say so. PET-MAD ran with D3 dispersion. The slab is Mo64, with its lowest 32 atoms held, in a cell of 1.12 nm² by 22.5 Å, with a dipole correction. Its k-mesh is 2×2 shifted for structures and 3×3 for energies, which are extrapolated from a Gaussian smearing of 0.2 eV. Each energy had a search for lower electronic states. rev-vdW-DF2's also tested for a magnet, and the other methods have spin only where it found one. In a bond or a structure the slab's atoms are marked (s) and the layer's (l), and z is from the slab's highest atom under the layer alone. Atoms count as bonded within 1.22 times the sum of their covalent radii plus 0.1 Å, and hollows of different stacking aren't told apart. Wavenumbers are with the slab held still, so by the reduced mass the stretch of a bond to one of its atoms is too low, by up to about half where that atom is much the lighter. The layer is held still too, so the stretch of a heavy atom's bond to one of its light atoms can be several times too low. The layer's copies are spectators, and whatever the equation names is added to them. Every structure has that same count, which stay whole on the slab but are arranged anew, and its energy is taken against the layer alone, as its own search arranged it, which needn't be the lowest way. What is added can squeeze the spectators into the rest of a small cell, which can cost more than on a wide face at this coverage. Only a metal atom that is added, bare or in a complex, may bond to spectators, and not if one of its ligands is their like. Any other bond to one counts as another species, and so as another step. Whether such a layer would form, or last at a process's temperature, isn't tested here.", "the_layer_alone_in_rev-vdW-DF2": {"copies_by_their_bonds": {"F to 3 Mo": 8, "F to 2 Mo": 4}}, "known_errors": ["Against 9 binding energies of H, O and small molecules on Ru, Rh and Ir, derived from measurements, the mean absolute error was 0.33 eV (29% of the mean size) in rev-vdW-DF2, 0.49 (43%) in r²SCAN+rVV10, 0.33 (29%) in optB88-vdW and 0.29 (25%) in RPBE. In rev-vdW-DF2, all of them were too strong. RPBE's error is mostly that of NH₃ and two alkanes, which it binds too weakly or not at all. In rev-vdW-DF2, 7 differences between them of over 0.2 eV (0.61 on average) were 25% off, and 100% had the right sign. So rev-vdW-DF2 missed our pass mark (0.2 eV and 25%, with differences under 50% off and 85% right in sign). Trends between faces are barely tested. No measured case had a halogen, a precursor or a large ligand, or was on Mo or a compound.", "That check is of clean faces. Among spectators only two values were checked, water's binding among O on Ru and CO's barrier to burning among O on Rh (with 0.44 of a layer, against the measured 0.5), and the mean absolute error was 0.18 eV (20% of the mean size) in rev-vdW-DF2, 0.33 (37%) in r²SCAN+rVV10, 0.18 (21%) in optB88-vdW and 0.27 (30%) in RPBE. These are too few for a pass.", "A lower arrangement may exist. A fragment that is no step's reactant has seldom had such a start.", "Of 161 random states and tops on covered faces, a search twice as long from another seed found one lower by over 0.1 eV for 29 (18%), by 1.12 eV at most, and only a higher one for 25. It found one for 1 of the 2 that had none.", "In 14 random cases with no spin in the narrower cells, VASP's r²SCAN+rVV10 gave the saddles' heights over their two ends within 0.008 eV of this program's on average (1.0% of their mean size), and 0.04 eV at worst."], "search": "The learned potential PET-MAD relaxed 56 starts, and then 32 changes to the lowest. Another learned potential relaxed the lowest again. DFT relaxed 5 of the proposed structures.", "reaction": "0.5 H2(g) → H*", "its_energy_eV": {"covered": {"rev-vdW-DF2": -0.57, "r²SCAN+rVV10": -0.61, "optB88-vdW": -0.53, "RPBE": -0.51, "range": "0.10 eV, 18% of their mean size (0.08 eV without RPBE)", "signs": "agree"}, "clean": {"rev-vdW-DF2": -0.7, "r²SCAN+rVV10": -0.81, "optB88-vdW": -0.67, "RPBE": -0.58}}, "rise_from_the_clean_face_eV": {"rev-vdW-DF2": 0.13, "r²SCAN+rVV10": 0.2, "optB88-vdW": 0.14, "RPBE": 0.07, "range": "0.13 eV, 96% of their mean size (0.07 eV without RPBE)", "signs": "agree"}, "in_rev-vdW-DF2": {"bonded": "H to 3 Mo", "bonded_on_the_clean_face": "H to 3 Mo", "bonds_to_the_slab_Å": {"H1–Mo(s)": [1.88, 2.02, 2.03]}, "bader_charge_e": -0.39, "work_function_eV": {"the_layer_alone": 5.59, "with_it": 5.76}, "wavenumbers_cm-1": "791 831 1388", "to_the_nearest_spectators_Å": ["H1–F(l) 2.57", "H1–F(l) 2.60", "H1–F(l) 2.88"], "structure_Å": "H1 0.00 0.00 1.04; Mo(s) 1.36 0.95 -0.11; Mo(s) -0.40 -1.60 -0.15; Mo(s) -1.22 0.96 -0.01; F(l) 2.56 -0.02 1.35; F(l) 0.85 -2.43 1.37; F(l) -1.44 2.44 1.54"}, "run_times": ["a search for a fragment's layers with the learned potential PET-MAD (90 atoms): 5,253 s on 16 vCPUs (AMD EPYC).", "anneals by molecular dynamics, and relaxations with a learned potential, and not DFT (76 atoms): 202 s on one shared H100.", "relaxations with a learned potential, and not DFT, 2 runs (76 to 77 atoms): 2 s each on one shared H100.", "rev-vdW-DF2 relaxation of a slab in our DFT code, 10 runs (76 to 77 atoms): 44 to 212 s each on 16 vCPUs (AMD EPYC).", "rev-vdW-DF2 single point on a slab in our DFT code, with a search for lower electronic states, 3 runs (76 to 77 atoms): 23 to 363 s each on 16 vCPUs (AMD EPYC).", "a search for a fragment's poses with the learned potential PET-MAD (65 atoms): 28 s on 16 vCPUs (AMD EPYC).", "a search for a fragment's poses among spectators with the learned potential PET-MAD (77 atoms): 251 s on 16 vCPUs (AMD EPYC).", "r²SCAN+rVV10 single point on a slab in our DFT code, with a search for lower electronic states, 2 runs (76 to 77 atoms): 183 to 198 s each on 16 vCPUs (AMD EPYC, Intel Xeon).", "optB88-vdW single point on a slab in our DFT code, with a search for lower electronic states, 2 runs (76 to 77 atoms): 45 to 58 s each on 16 vCPUs (AMD EPYC).", "RPBE single point on a slab in our DFT code, with a search for lower electronic states, 2 runs (76 to 77 atoms): 31 to 54 s each on 16 vCPUs (AMD EPYC).", "rev-vdW-DF2 force constants of an adsorbate by finite differences in our DFT code (77 atoms): 107 s on 16 vCPUs (AMD EPYC)."]}